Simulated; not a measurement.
{"material": "amorphous Ta₀.₆Hf₀.₄O₂.₃ on GaN", "family": "amorphous insulators on GaN and silicon carbide", "design": {"channel": "GaN", "host": "Ta", "guest": "Hf", "share": 0.4, "nitrogen": 0}, "what": "one periodic stack of amorphous Ta₀.₆Hf₀.₄O₂.₃ and GaN(0001), with two interfaces", "formula": "Ga120Hf12Ta18H18N120O78", "method": "Quenched from the melt with the learned potential PET-MAD, and partly relaxed in r²SCAN with the channel's inner planes held. The barriers use this stack's line-up, HSE06 edges for the channel, and dielectric-dependent PBE0 edges for the vibrating glass. The channel is two mirrored halves, whose backs are capped with hydrogen and face each other across a gap.", "check_against_measurements": {"summary": "Barriers for holes were compared with 18 photoemission values from three groups, mostly of simple oxides on GaN. A change of insulator within one group's values was 0.63 eV off, against 1.03 eV for predicting no change, but among the metal oxides alone it was hardly better than predicting no change. Barriers for electrons failed the same check (1.6 eV off, no better than no change), and oxynitrides, the interface's own dipole and the other properties are unchecked.", "properties": {"barrier for holes": {"bar": "missed, with an error in a change of 0.63 eV, where 0.5 was allowed and predicting no change gives 1.03", "least_change_taken_as_resolved": "0.65 eV"}}, "failed": {"barrier for electrons": "an error in a change of 1.63 eV, against a bar of 0.50 and 1.60 for predicting no change"}}, "known_limit": "Against 12 measured cases on GaN and SiC, ten of this method's conduction edges were within about 0.8 eV, as often high as low. MgO's was about 3 eV too low, and that of an oxide of Al and Ti 1.5 eV too high. So a change in the barrier for electrons between insulators was no better than predicting none.", "caveats": ["By our own rule, a cell is partly crystallised if its cations' strongest Bragg peak is over half a perfect crystal's. Glassy ones have 0.15 to 0.4 of it, and some lie between.", "The hybrid's gaps of these glasses can miss those of real films by about 2 eV either way. Silica's is 9.9 eV against a measured 8.9 (Afanas'ev and Stesmans, 2000), and MgO's barriers on GaN are 2.3 eV for holes and 0.1 for electrons, against a measured 1.2 and 2.8 (Supardan and colleagues, 2019)."], "against_photoemission": "This very pair wasn't compared. In the check's Ta₂O₅ on GaN, the insulator's conduction edge over the channel's valence edge is 0.78 eV above one group's measured value, and the barrier for holes is 0.44 eV above one group's measured value. This design may miss by another amount.", "quench_ps": 13.8, "partly_crystallised": false, "strongest_bragg_peak_of_the_cations": 0.454, "barriers_ev": {"electrons": 1.717, "holes": 0.761}, "r2scan_gap_at_one_k_point_ev": 2.056, "largest_force_left_ev_angstrom": 0.119, "structure_from_learned_potential": {"lattice_angstrom": [[9.567, 5.524, 0.0], [-9.567, 5.524, 0.0], [0.0, 0.0, 46.401]], "sites_fractional": [["Ga", 0.0009, 0.5013, 0.6056], ["Ga", 0.1657, 0.8324, 0.6034], ["Ga", 0.9959, 0.9934, 0.6046], ["Ga", 0.1689, 0.3317, 0.604], ["Ga", 0.3352, 0.6714, 0.6044], ["Ga", 0.3324, 0.165, 0.5969], ["Ga", 0.4971, 0.5, 0.606], ["Ga", 0.6659, 0.832, 0.6042], ["Ga", 0.5058, 0.006, 0.6067], ["Ga", 0.6672, 0.3332, 0.6024], ["Ga", 0.8318, 0.6616, 0.604], ["Ga", 0.835, 0.1694, 0.6046], ["N", 0.1685, 0.6669, 0.5904], ["N", 0.3367, 0.9997, 0.591], ["N", 0.1627, 0.1607, 0.5902], ["N", 0.3336, 0.5023, 0.5914], ["N", 0.5022, 0.8385, 0.5915], ["N", 0.498, 0.3342, 0.5902], ["N", 0.6641, 0.6627, 0.5908], ["N", 0.833, 0.0016, 0.5911], ["N", 0.6683, 0.1673, 0.5899], ["N", 0.834, 0.4984, 0.5899], ["N", 0.9974, 0.8296, 0.5899], ["N", 0.0038, 0.3349, 0.5916], ["Ga", 0.1667, 0.666, 0.5487], ["Ga", 0.3343, 0.998, 0.5481], ["Ga", 0.1641, 0.1656, 0.5477], ["Ga", 0.3339, 0.5009, 0.549], ["Ga", 0.5005, 0.8344, 0.5491], ["Ga", 0.5016, 0.3356, 0.5478], ["Ga", 0.6665, 0.6661, 0.5489], ["Ga", 0.833, 0.0003, 0.5489], ["Ga", 0.6668, 0.1661, 0.5485], ["Ga", 0.8343, 0.5005, 0.5484], ["Ga", 0.9993, 0.8326, 0.5484], ["Ga", 0.0001, 0.3339, 0.5492], ["N", 0.0, 0.5, 0.5349], ["N", 0.1667, 0.8333, 0.5349], ["N", 0.0, 0.0, 0.5349], ["N", 0.1667, 0.3333, 0.5349], ["N", 0.3333, 0.6667, 0.5349], ["N", 0.3333, 0.1667, 0.5349], ["N", 0.5, 0.5, 0.5349], ["N", 0.6667, 0.8333, 0.5349], ["N", 0.5, 0.0, 0.5349], ["N", 0.6667, 0.3333, 0.5349], ["N", 0.8333, 0.6667, 0.5349], ["N", 0.8333, 0.1667, 0.5349], ["Ga", 0.0, 0.5, 0.4927], ["Ga", 0.1667, 0.8333, 0.4927], ["Ga", 0.0, 0.0, 0.4927], ["Ga", 0.1667, 0.3333, 0.4927], ["Ga", 0.3333, 0.6667, 0.4927], ["Ga", 0.3333, 0.1667, 0.4927], ["Ga", 0.5, 0.5, 0.4927], ["Ga", 0.6667, 0.8333, 0.4927], ["Ga", 0.5, 0.0, 0.4927], ["Ga", 0.6667, 0.3333, 0.4927], ["Ga", 0.8333, 0.6667, 0.4927], ["Ga", 0.8333, 0.1667, 0.4927], ["N", 0.1667, 0.6667, 0.4789], ["N", 0.3333, 1.0, 0.4789], ["N", 0.1667, 0.1667, 0.4789], ["N", 0.3333, 0.5, 0.4789], ["N", 0.5, 0.8333, 0.4789], ["N", 0.5, 0.3333, 0.4789], ["N", 0.6667, 0.6667, 0.4789], ["N", 0.8333, 1.0, 0.4789], ["N", 0.6667, 0.1667, 0.4789], ["N", 0.8333, 0.5, 0.4789], ["N", 0.0, 0.8333, 0.4789], ["N", 1.0, 0.3333, 0.4789], ["Ga", 0.1667, 0.6667, 0.4368], ["Ga", 0.3333, 1.0, 0.4368], ["Ga", 0.1667, 0.1667, 0.4368], ["Ga", 0.3333, 0.5, 0.4368], ["Ga", 0.5, 0.8333, 0.4368], ["Ga", 0.5, 0.3333, 0.4368], ["Ga", 0.6667, 0.6667, 0.4368], ["Ga", 0.8333, 1.0, 0.4368], ["Ga", 0.6667, 0.1667, 0.4368], ["Ga", 0.8333, 0.5, 0.4368], ["Ga", 0.0, 0.8333, 0.4368], ["Ga", 1.0, 0.3333, 0.4368], ["N", 0.0, 0.5, 0.423], ["N", 0.1667, 0.8333, 0.423], ["N", 0.0, 0.0, 0.423], ["N", 0.1667, 0.3333, 0.423], ["N", 0.3333, 0.6667, 0.423], ["N", 0.3333, 0.1667, 0.423], ["N", 0.5, 0.5, 0.423], ["N", 0.6667, 0.8333, 0.423], ["N", 0.5, 0.0, 0.423], ["N", 0.6667, 0.3333, 0.423], ["N", 0.8333, 0.6667, 0.423], ["N", 0.8333, 0.1667, 0.423], ["Ga", 0.0, 0.5, 0.3808], ["Ga", 0.1667, 0.8333, 0.3808], ["Ga", 0.0, 0.0, 0.3808], ["Ga", 0.1667, 0.3333, 0.3808], ["Ga", 0.3333, 0.6667, 0.3808], ["Ga", 0.3333, 0.1667, 0.3808], ["Ga", 0.5, 0.5, 0.3808], ["Ga", 0.6667, 0.8333, 0.3808], ["Ga", 0.5, 0.0, 0.3808], ["Ga", 0.6667, 0.3333, 0.3808], ["Ga", 0.8333, 0.6667, 0.3808], ["Ga", 0.8333, 0.1667, 0.3808], ["N", 0.1667, 0.6667, 0.367], ["N", 0.3333, 1.0, 0.367], ["N", 0.1667, 0.1667, 0.367], ["N", 0.3333, 0.5, 0.367], ["N", 0.5, 0.8333, 0.367], ["N", 0.5, 0.3333, 0.367], ["N", 0.6667, 0.6667, 0.367], ["N", 0.8333, 1.0, 0.367], ["N", 0.6667, 0.1667, 0.367], ["N", 0.8333, 0.5, 0.367], ["N", 0.0, 0.8333, 0.367], ["N", 1.0, 0.3333, 0.367], ["H", 0.3333, 1.0, 0.345], ["H", 0.1667, 0.1667, 0.345], ["H", 0.3333, 0.5, 0.345], ["H", 0.5, 0.8333, 0.345], ["H", 0.6667, 0.6667, 0.345], ["H", 0.6667, 0.1667, 0.345], ["H", 0.8333, 0.5, 0.345], ["H", 0.0, 0.8333, 0.345], ["H", 1.0, 0.3333, 0.345], ["Ga", 0.9985, 0.5031, 0.0026], ["Ga", 0.1726, 0.8323, 0.9998], ["Ga", 0.9982, 0.9985, 0.0015], ["Ga", 0.1678, 0.3283, 0.0002], ["Ga", 0.3295, 0.661, 0.9997], ["Ga", 0.3316, 0.1619, 0.0004], ["Ga", 0.4973, 0.5021, 1.0], ["Ga", 0.6677, 0.8414, 0.9971], ["Ga", 0.504, 0.0046, 0.0009], ["Ga", 0.6647, 0.3381, 0.999], ["Ga", 0.8315, 0.6683, 0.997], ["Ga", 0.833, 0.1718, 0.003], ["N", 0.1693, 0.6671, 0.0151], ["N", 0.3357, 0.9992, 0.0145], ["N", 0.1657, 0.1629, 0.0147], ["N", 0.3305, 0.4972, 0.0143], ["N", 0.4984, 0.8318, 0.012], ["N", 0.4941, 0.333, 0.0135], ["N", 0.6664, 0.6725, 0.0121], ["N", 0.8318, 0.0019, 0.0142], ["N", 0.6651, 0.1729, 0.015], ["N", 0.8301, 0.5035, 0.0139], ["N", 0.0015, 0.8302, 0.0124], ["N", 0.0048, 0.3368, 0.0137], ["Ga", 0.1678, 0.6673, 0.0564], ["Ga", 0.3335, 0.9998, 0.0562], ["Ga", 0.167, 0.1663, 0.0563], ["Ga", 0.3332, 0.4997, 0.056], ["Ga", 0.5001, 0.8327, 0.0551], ["Ga", 0.4992, 0.3332, 0.0556], ["Ga", 0.6672, 0.6679, 0.0549], ["Ga", 0.8326, 0.9994, 0.0561], ["Ga", 0.6659, 0.168, 0.0565], ["Ga", 0.832, 0.5007, 0.0557], ["Ga", 0.0, 0.8317, 0.0552], ["Ga", 0.0016, 0.3342, 0.0562], ["N", 0.0, 0.5, 0.0698], ["N", 0.1667, 0.8333, 0.0698], ["N", 0.0, 0.0, 0.0698], ["N", 0.1667, 0.3333, 0.0698], ["N", 0.3333, 0.6667, 0.0698], ["N", 0.3333, 0.1667, 0.0698], ["N", 0.5, 0.5, 0.0698], ["N", 0.6667, 0.8333, 0.0698], ["N", 0.5, 0.0, 0.0698], ["N", 0.6667, 0.3333, 0.0698], ["N", 0.8333, 0.6667, 0.0698], ["N", 0.8333, 0.1667, 0.0698], ["Ga", 0.0, 0.5, 0.1119], ["Ga", 0.1667, 0.8333, 0.1119], ["Ga", 0.0, 0.0, 0.1119], ["Ga", 0.1667, 0.3333, 0.1119], ["Ga", 0.3333, 0.6667, 0.1119], ["Ga", 0.3333, 0.1667, 0.1119], ["Ga", 0.5, 0.5, 0.1119], ["Ga", 0.6667, 0.8333, 0.1119], ["Ga", 0.5, 0.0, 0.1119], ["Ga", 0.6667, 0.3333, 0.1119], ["Ga", 0.8333, 0.6667, 0.1119], ["Ga", 0.8333, 0.1667, 0.1119], ["N", 0.1667, 0.6667, 0.1257], ["N", 0.3333, 1.0, 0.1257], ["N", 0.1667, 0.1667, 0.1257], ["N", 0.3333, 0.5, 0.1257], ["N", 0.5, 0.8333, 0.1257], ["N", 0.5, 0.3333, 0.1257], ["N", 0.6667, 0.6667, 0.1257], ["N", 0.8333, 1.0, 0.1257], ["N", 0.6667, 0.1667, 0.1257], ["N", 0.8333, 0.5, 0.1257], ["N", 0.0, 0.8333, 0.1257], ["N", 1.0, 0.3333, 0.1257], ["Ga", 0.1667, 0.6667, 0.1679], ["Ga", 0.3333, 1.0, 0.1679], ["Ga", 0.1667, 0.1667, 0.1679], ["Ga", 0.3333, 0.5, 0.1679], ["Ga", 0.5, 0.8333, 0.1679], ["Ga", 0.5, 0.3333, 0.1679], ["Ga", 0.6667, 0.6667, 0.1679], ["Ga", 0.8333, 1.0, 0.1679], ["Ga", 0.6667, 0.1667, 0.1679], ["Ga", 0.8333, 0.5, 0.1679], ["Ga", 0.0, 0.8333, 0.1679], ["Ga", 1.0, 0.3333, 0.1679], ["N", 0.0, 0.5, 0.1817], ["N", 0.1667, 0.8333, 0.1817], ["N", 0.0, 0.0, 0.1817], ["N", 0.1667, 0.3333, 0.1817], ["N", 0.3333, 0.6667, 0.1817], ["N", 0.3333, 0.1667, 0.1817], ["N", 0.5, 0.5, 0.1817], ["N", 0.6667, 0.8333, 0.1817], ["N", 0.5, 0.0, 0.1817], ["N", 0.6667, 0.3333, 0.1817], ["N", 0.8333, 0.6667, 0.1817], ["N", 0.8333, 0.1667, 0.1817], ["Ga", 0.0, 0.5, 0.2239], ["Ga", 0.1667, 0.8333, 0.2239], ["Ga", 0.0, 0.0, 0.2239], ["Ga", 0.1667, 0.3333, 0.2239], ["Ga", 0.3333, 0.6667, 0.2239], ["Ga", 0.3333, 0.1667, 0.2239], ["Ga", 0.5, 0.5, 0.2239], ["Ga", 0.6667, 0.8333, 0.2239], ["Ga", 0.5, 0.0, 0.2239], ["Ga", 0.6667, 0.3333, 0.2239], ["Ga", 0.8333, 0.6667, 0.2239], ["Ga", 0.8333, 0.1667, 0.2239], ["N", 0.1667, 0.6667, 0.2377], ["N", 0.3333, 1.0, 0.2377], ["N", 0.1667, 0.1667, 0.2377], ["N", 0.3333, 0.5, 0.2377], ["N", 0.5, 0.8333, 0.2377], ["N", 0.5, 0.3333, 0.2377], ["N", 0.6667, 0.6667, 0.2377], ["N", 0.8333, 1.0, 0.2377], ["N", 0.6667, 0.1667, 0.2377], ["N", 0.8333, 0.5, 0.2377], ["N", 0.0, 0.8333, 0.2377], ["N", 1.0, 0.3333, 0.2377], ["H", 0.3333, 1.0, 0.2597], ["H", 0.1667, 0.1667, 0.2597], ["H", 0.3333, 0.5, 0.2597], ["H", 0.5, 0.8333, 0.2597], ["H", 0.6667, 0.6667, 0.2597], ["H", 0.6667, 0.1667, 0.2597], ["H", 0.8333, 0.5, 0.2597], ["H", 0.0, 0.8333, 0.2597], ["H", 1.0, 0.3333, 0.2597], ["O", 0.9649, 0.9573, 0.6432], ["O", 0.4666, 0.2491, 0.8552], ["O", 0.6581, 0.3329, 0.6417], ["Ta", 0.8178, 0.7397, 0.7265], ["O", 0.6961, 0.26, 0.7553], ["O", 0.8297, 0.1953, 0.644], ["O", 0.8143, 0.9029, 0.6996], ["O", 0.2188, 0.8255, 0.961], ["O", 0.6179, 0.994, 0.7636], ["O", 0.125, 0.4607, 0.9222], ["O", 0.6682, 0.6928, 0.9099], ["Ta", 0.0337, 0.2594, 0.7265], ["O", 0.1273, 0.355, 0.7588], ["O", 0.1792, 0.2708, 0.9051], ["Ta", 0.7795, 0.3748, 0.8733], ["O", 0.8952, 0.714, 0.7998], ["Hf", 0.3516, 0.0838, 0.8258], ["Hf", 0.5365, 0.6793, 0.8752], ["O", 0.2006, 0.306, 0.6418], ["O", 0.6985, 0.436, 0.9006], ["O", 0.9506, 0.7737, 0.6924], ["O", 0.3583, 0.698, 0.644], ["Hf", 0.0842, 0.8124, 0.8907], ["O", 0.0246, 0.9366, 0.9126], ["Ta", 0.3081, 0.3564, 0.6749], ["Ta", 0.3498, 0.6943, 0.6836], ["O", 0.6595, 0.6737, 0.8424], ["O", 0.3891, 0.6075, 0.9067], ["O", 0.8449, 0.2603, 0.8019], ["Ta", 0.5631, 0.9877, 0.8636], ["O", 0.2922, 0.6111, 0.9602], ["O", 0.9626, 0.9042, 0.8357], ["Ta", 0.3574, 0.2909, 0.8782], ["O", 0.0029, 0.5519, 0.9647], ["O", 0.7983, 0.2507, 0.9116], ["Ta", 0.0342, 0.116, 0.8344], ["O", 0.9516, 0.3572, 0.7117], ["O", 0.9336, 0.0343, 0.796], ["Ta", 0.264, 0.7546, 0.8324], ["O", 0.4051, 0.461, 0.863], ["Hf", 0.6817, 0.9438, 0.728], ["O", 0.8857, 0.7256, 0.8782], ["Ta", 0.315, 0.47, 0.9344], ["O", 0.6936, 0.8996, 0.9569], ["O", 0.1124, 0.2896, 0.8167], ["O", 0.2587, 0.8134, 0.9102], ["Hf", 0.0434, 0.694, 0.6668], ["O", 0.3114, 0.8877, 0.8051], ["O", 0.5342, 0.0502, 0.6458], ["O", 0.1831, 0.0336, 0.799], ["O", 0.8652, 0.0656, 0.9193], ["O", 0.6198, 0.0035, 0.824], ["Hf", 0.1596, 0.1189, 0.9359], ["O", 0.6487, 0.8935, 0.8793], ["O", 0.9667, 0.4763, 0.7625], ["Ta", 0.8193, 0.8183, 0.6648], ["O", 0.2079, 0.1462, 0.8515], ["O", 0.1729, 0.5844, 0.8128], ["O", 0.1633, 0.8429, 0.6421], ["O", 0.6864, 0.7711, 0.7445], ["Ta", 0.1396, 0.6372, 0.9375], ["Hf", 0.0458, 0.4014, 0.794], ["Ta", 0.7097, 0.0822, 0.936], ["O", 0.685, 0.6363, 0.6911], ["O", 0.3064, 0.1116, 0.961], ["O", 0.8144, 0.2018, 0.965], ["O", 0.8244, 0.6504, 0.6446], ["O", 0.517, 0.1701, 0.8008], ["O", 0.0035, 0.5301, 0.6439], ["O", 0.2949, 0.0916, 0.9067], ["Hf", 0.3693, 0.9928, 0.933], ["O", 0.1912, 0.3008, 0.9606], ["Hf", 0.827, 0.8589, 0.9319], ["O", 0.1546, 0.239, 0.6997], ["Hf", 0.6327, 0.4558, 0.6715], ["O", 0.4207, 0.76, 0.8525], ["O", 0.6879, 0.088, 0.6983], ["Ta", 0.8264, 0.4057, 0.7352], ["O", 0.544, 0.0292, 0.908], ["O", 0.1146, 0.7571, 0.8511], ["O", 0.8014, 0.69, 0.9572], ["O", 0.9932, 0.9953, 0.962], ["Hf", 0.9851, 0.2757, 0.8988], ["Ta", 0.9965, 0.9083, 0.7901], ["O", 0.7941, 0.4959, 0.8428], ["O", 0.6729, 0.8094, 0.6432], ["Ta", 0.8316, 0.6892, 0.8401], ["O", 0.7263, 0.3587, 0.6932], ["O", 0.794, 0.5616, 0.7359], ["O", 0.1895, 0.6958, 0.6937], ["O", 0.6497, 0.3825, 0.962], ["O", 0.6721, 0.1903, 0.861], ["O", 0.3792, 0.9675, 0.8565], ["O", 0.9736, 0.8679, 0.7497], ["O", 0.9466, 0.1485, 0.8641], ["O", 0.4421, 0.3129, 0.6876], ["O", 0.9632, 0.406, 0.8717], ["Ta", 0.6592, 0.1292, 0.792], ["Ta", 0.689, 0.1879, 0.6667], ["O", 0.3286, 0.519, 0.6927], ["O", 0.53, 0.0278, 0.9609], ["O", 0.4829, 0.4704, 0.6454], ["O", 0.4818, 0.5263, 0.9602], ["O", 0.006, 0.6334, 0.9117], ["Hf", 0.6402, 0.5085, 0.9343], ["O", 0.4338, 0.386, 0.9166], ["O", 0.8859, 0.098, 0.7383], ["O", 0.4994, 0.8189, 0.7046]]}, "structure_after_r2scan": {"lattice_angstrom": [[9.567, 5.524, 0.0], [-9.567, 5.524, 0.0], [0.0, 0.0, 46.401]], "sites_fractional": [["Ga", 0.0017, 0.5027, 0.6061], ["Ga", 0.1666, 0.8336, 0.6039], ["Ga", 0.9967, 0.9945, 0.6049], ["Ga", 0.1699, 0.333, 0.6043], ["Ga", 0.3361, 0.6726, 0.6044], ["Ga", 0.333, 0.1666, 0.5978], ["Ga", 0.498, 0.5014, 0.606], ["Ga", 0.6667, 0.8332, 0.6046], ["Ga", 0.5068, 0.0069, 0.6071], ["Ga", 0.6676, 0.3341, 0.6026], ["Ga", 0.8324, 0.6627, 0.6043], ["Ga", 0.8362, 0.1712, 0.6049], ["N", 0.169, 0.6683, 0.5905], ["N", 0.3377, 0.0012, 0.5913], ["N", 0.1633, 0.1619, 0.5903], ["N", 0.3344, 0.5035, 0.5913], ["N", 0.5034, 0.8399, 0.5915], ["N", 0.4987, 0.3354, 0.5902], ["N", 0.6652, 0.6645, 0.5909], ["N", 0.8338, 0.0029, 0.5913], ["N", 0.6692, 0.1685, 0.5901], ["N", 0.8347, 0.4994, 0.5901], ["N", 0.9983, 0.8306, 0.5901], ["N", 0.0049, 0.3365, 0.5918], ["Ga", 0.1666, 0.6661, 0.5489], ["Ga", 0.3344, 0.9983, 0.5484], ["Ga", 0.1643, 0.1657, 0.5479], ["Ga", 0.3339, 0.501, 0.5491], ["Ga", 0.5008, 0.8347, 0.5493], ["Ga", 0.5014, 0.3355, 0.5479], ["Ga", 0.6666, 0.6664, 0.549], ["Ga", 0.833, 0.0005, 0.5492], ["Ga", 0.6669, 0.1662, 0.5487], ["Ga", 0.8345, 0.5007, 0.5486], ["Ga", 0.9993, 0.8326, 0.5486], ["Ga", 0.0003, 0.3342, 0.5493], ["N", 0.0, 0.5, 0.5349], ["N", 0.1667, 0.8333, 0.5349], ["N", 0.0, 0.0, 0.5349], ["N", 0.1667, 0.3333, 0.5349], ["N", 0.3333, 0.6667, 0.5349], ["N", 0.3333, 0.1667, 0.5349], ["N", 0.5, 0.5, 0.5349], ["N", 0.6667, 0.8333, 0.5349], ["N", 0.5, 0.0, 0.5349], ["N", 0.6667, 0.3333, 0.5349], ["N", 0.8333, 0.6667, 0.5349], ["N", 0.8333, 0.1667, 0.5349], ["Ga", 0.0, 0.5, 0.4927], ["Ga", 0.1667, 0.8333, 0.4927], ["Ga", 0.0, 0.0, 0.4927], ["Ga", 0.1667, 0.3333, 0.4927], ["Ga", 0.3333, 0.6667, 0.4927], ["Ga", 0.3333, 0.1667, 0.4927], ["Ga", 0.5, 0.5, 0.4927], ["Ga", 0.6667, 0.8333, 0.4927], ["Ga", 0.5, 0.0, 0.4927], ["Ga", 0.6667, 0.3333, 0.4927], ["Ga", 0.8333, 0.6667, 0.4927], ["Ga", 0.8333, 0.1667, 0.4927], ["N", 0.1667, 0.6667, 0.4789], ["N", 0.3333, 1.0, 0.4789], ["N", 0.1667, 0.1667, 0.4789], ["N", 0.3333, 0.5, 0.4789], ["N", 0.5, 0.8333, 0.4789], ["N", 0.5, 0.3333, 0.4789], ["N", 0.6667, 0.6667, 0.4789], ["N", 0.8333, 1.0, 0.4789], ["N", 0.6667, 0.1667, 0.4789], ["N", 0.8333, 0.5, 0.4789], ["N", 0.0, 0.8333, 0.4789], ["N", 1.0, 0.3333, 0.4789], ["Ga", 0.1667, 0.6667, 0.4368], ["Ga", 0.3333, 1.0, 0.4368], ["Ga", 0.1667, 0.1667, 0.4368], ["Ga", 0.3333, 0.5, 0.4368], ["Ga", 0.5, 0.8333, 0.4368], ["Ga", 0.5, 0.3333, 0.4368], ["Ga", 0.6667, 0.6667, 0.4368], ["Ga", 0.8333, 1.0, 0.4368], ["Ga", 0.6667, 0.1667, 0.4368], ["Ga", 0.8333, 0.5, 0.4368], ["Ga", 0.0, 0.8333, 0.4368], ["Ga", 1.0, 0.3333, 0.4368], ["N", 0.0, 0.5, 0.423], ["N", 0.1667, 0.8333, 0.423], ["N", 0.0, 0.0, 0.423], ["N", 0.1667, 0.3333, 0.423], ["N", 0.3333, 0.6667, 0.423], ["N", 0.3333, 0.1667, 0.423], ["N", 0.5, 0.5, 0.423], ["N", 0.6667, 0.8333, 0.423], ["N", 0.5, 0.0, 0.423], ["N", 0.6667, 0.3333, 0.423], ["N", 0.8333, 0.6667, 0.423], ["N", 0.8333, 0.1667, 0.423], ["Ga", 0.0, 0.5, 0.3808], ["Ga", 0.1667, 0.8333, 0.3808], ["Ga", 0.0, 0.0, 0.3808], ["Ga", 0.1667, 0.3333, 0.3808], ["Ga", 0.3333, 0.6667, 0.3808], ["Ga", 0.3333, 0.1667, 0.3808], ["Ga", 0.5, 0.5, 0.3808], ["Ga", 0.6667, 0.8333, 0.3808], ["Ga", 0.5, 0.0, 0.3808], ["Ga", 0.6667, 0.3333, 0.3808], ["Ga", 0.8333, 0.6667, 0.3808], ["Ga", 0.8333, 0.1667, 0.3808], ["N", 0.1667, 0.6667, 0.367], ["N", 0.3333, 1.0, 0.367], ["N", 0.1667, 0.1667, 0.367], ["N", 0.3333, 0.5, 0.367], ["N", 0.5, 0.8333, 0.367], ["N", 0.5, 0.3333, 0.367], ["N", 0.6667, 0.6667, 0.367], ["N", 0.8333, 1.0, 0.367], ["N", 0.6667, 0.1667, 0.367], ["N", 0.8333, 0.5, 0.367], ["N", 0.0, 0.8333, 0.367], ["N", 1.0, 0.3333, 0.367], ["H", 0.3333, 1.0, 0.345], ["H", 0.1667, 0.1667, 0.345], ["H", 0.3333, 0.5, 0.345], ["H", 0.5, 0.8333, 0.345], ["H", 0.6667, 0.6667, 0.345], ["H", 0.6667, 0.1667, 0.345], ["H", 0.8333, 0.5, 0.345], ["H", 0.0, 0.8333, 0.345], ["H", 1.0, 0.3333, 0.345], ["Ga", 0.9981, 0.5018, 0.0028], ["Ga", 0.1727, 0.8306, 0.9998], ["Ga", 0.9976, 0.9972, 0.0014], ["Ga", 0.168, 0.3269, 0.0003], ["Ga", 0.3288, 0.6592, 0.9997], ["Ga", 0.3307, 0.16, 0.0005], ["Ga", 0.4972, 0.501, 0.0], ["Ga", 0.6673, 0.8393, 0.9971], ["Ga", 0.5037, 0.003, 0.0009], ["Ga", 0.6643, 0.3368, 0.9994], ["Ga", 0.8316, 0.6668, 0.9972], ["Ga", 0.8325, 0.1701, 0.0029], ["N", 0.1693, 0.6657, 0.0153], ["N", 0.3357, 0.9976, 0.0146], ["N", 0.1653, 0.1613, 0.0147], ["N", 0.3305, 0.496, 0.0144], ["N", 0.4982, 0.8303, 0.012], ["N", 0.4936, 0.3318, 0.0135], ["N", 0.6666, 0.6711, 0.0122], ["N", 0.8312, 0.0003, 0.0142], ["N", 0.6653, 0.1717, 0.015], ["N", 0.8301, 0.5025, 0.0141], ["N", 0.0016, 0.8291, 0.0124], ["N", 0.0043, 0.3352, 0.0137], ["Ga", 0.1679, 0.6673, 0.0564], ["Ga", 0.3336, 0.9996, 0.0561], ["Ga", 0.1669, 0.1662, 0.0563], ["Ga", 0.3331, 0.4995, 0.056], ["Ga", 0.5, 0.8325, 0.0551], ["Ga", 0.499, 0.3331, 0.0555], ["Ga", 0.6671, 0.6678, 0.0548], ["Ga", 0.8324, 0.9992, 0.056], ["Ga", 0.6658, 0.1679, 0.0564], ["Ga", 0.832, 0.5008, 0.0558], ["Ga", 0.0, 0.8315, 0.0551], ["Ga", 0.0015, 0.334, 0.0561], ["N", 0.0, 0.5, 0.0698], ["N", 0.1667, 0.8333, 0.0698], ["N", 0.0, 0.0, 0.0698], ["N", 0.1667, 0.3333, 0.0698], ["N", 0.3333, 0.6667, 0.0698], ["N", 0.3333, 0.1667, 0.0698], ["N", 0.5, 0.5, 0.0698], ["N", 0.6667, 0.8333, 0.0698], ["N", 0.5, 0.0, 0.0698], ["N", 0.6667, 0.3333, 0.0698], ["N", 0.8333, 0.6667, 0.0698], ["N", 0.8333, 0.1667, 0.0698], ["Ga", 0.0, 0.5, 0.1119], ["Ga", 0.1667, 0.8333, 0.1119], ["Ga", 0.0, 0.0, 0.1119], ["Ga", 0.1667, 0.3333, 0.1119], ["Ga", 0.3333, 0.6667, 0.1119], ["Ga", 0.3333, 0.1667, 0.1119], ["Ga", 0.5, 0.5, 0.1119], ["Ga", 0.6667, 0.8333, 0.1119], ["Ga", 0.5, 0.0, 0.1119], ["Ga", 0.6667, 0.3333, 0.1119], ["Ga", 0.8333, 0.6667, 0.1119], ["Ga", 0.8333, 0.1667, 0.1119], ["N", 0.1667, 0.6667, 0.1257], ["N", 0.3333, 1.0, 0.1257], ["N", 0.1667, 0.1667, 0.1257], ["N", 0.3333, 0.5, 0.1257], ["N", 0.5, 0.8333, 0.1257], ["N", 0.5, 0.3333, 0.1257], ["N", 0.6667, 0.6667, 0.1257], ["N", 0.8333, 1.0, 0.1257], ["N", 0.6667, 0.1667, 0.1257], ["N", 0.8333, 0.5, 0.1257], ["N", 0.0, 0.8333, 0.1257], ["N", 1.0, 0.3333, 0.1257], ["Ga", 0.1667, 0.6667, 0.1679], ["Ga", 0.3333, 1.0, 0.1679], ["Ga", 0.1667, 0.1667, 0.1679], ["Ga", 0.3333, 0.5, 0.1679], ["Ga", 0.5, 0.8333, 0.1679], ["Ga", 0.5, 0.3333, 0.1679], ["Ga", 0.6667, 0.6667, 0.1679], ["Ga", 0.8333, 1.0, 0.1679], ["Ga", 0.6667, 0.1667, 0.1679], ["Ga", 0.8333, 0.5, 0.1679], ["Ga", 0.0, 0.8333, 0.1679], ["Ga", 1.0, 0.3333, 0.1679], ["N", 0.0, 0.5, 0.1817], ["N", 0.1667, 0.8333, 0.1817], ["N", 0.0, 0.0, 0.1817], ["N", 0.1667, 0.3333, 0.1817], ["N", 0.3333, 0.6667, 0.1817], ["N", 0.3333, 0.1667, 0.1817], ["N", 0.5, 0.5, 0.1817], ["N", 0.6667, 0.8333, 0.1817], ["N", 0.5, 0.0, 0.1817], ["N", 0.6667, 0.3333, 0.1817], ["N", 0.8333, 0.6667, 0.1817], ["N", 0.8333, 0.1667, 0.1817], ["Ga", 0.0, 0.5, 0.2239], ["Ga", 0.1667, 0.8333, 0.2239], ["Ga", 0.0, 0.0, 0.2239], ["Ga", 0.1667, 0.3333, 0.2239], ["Ga", 0.3333, 0.6667, 0.2239], ["Ga", 0.3333, 0.1667, 0.2239], ["Ga", 0.5, 0.5, 0.2239], ["Ga", 0.6667, 0.8333, 0.2239], ["Ga", 0.5, 0.0, 0.2239], ["Ga", 0.6667, 0.3333, 0.2239], ["Ga", 0.8333, 0.6667, 0.2239], ["Ga", 0.8333, 0.1667, 0.2239], ["N", 0.1667, 0.6667, 0.2377], ["N", 0.3333, 1.0, 0.2377], ["N", 0.1667, 0.1667, 0.2377], ["N", 0.3333, 0.5, 0.2377], ["N", 0.5, 0.8333, 0.2377], ["N", 0.5, 0.3333, 0.2377], ["N", 0.6667, 0.6667, 0.2377], ["N", 0.8333, 1.0, 0.2377], ["N", 0.6667, 0.1667, 0.2377], ["N", 0.8333, 0.5, 0.2377], ["N", 0.0, 0.8333, 0.2377], ["N", 1.0, 0.3333, 0.2377], ["H", 0.3333, 1.0, 0.2597], ["H", 0.1667, 0.1667, 0.2597], ["H", 0.3333, 0.5, 0.2597], ["H", 0.5, 0.8333, 0.2597], ["H", 0.6667, 0.6667, 0.2597], ["H", 0.6667, 0.1667, 0.2597], ["H", 0.8333, 0.5, 0.2597], ["H", 0.0, 0.8333, 0.2597], ["H", 1.0, 0.3333, 0.2597], ["O", 0.9688, 0.9592, 0.6435], ["O", 0.4678, 0.2413, 0.8564], ["O", 0.6564, 0.3332, 0.6418], ["Ta", 0.8184, 0.7408, 0.7267], ["O", 0.6948, 0.2604, 0.7556], ["O", 0.8334, 0.2002, 0.6442], ["O", 0.8201, 0.9065, 0.6998], ["O", 0.2204, 0.8207, 0.9614], ["O", 0.6187, 0.993, 0.7633], ["O", 0.1239, 0.4545, 0.9227], ["O", 0.6663, 0.6869, 0.9098], ["Ta", 0.036, 0.2651, 0.726], ["O", 0.1273, 0.3583, 0.7587], ["O", 0.179, 0.2656, 0.9054], ["Ta", 0.7771, 0.3644, 0.8742], ["O", 0.8981, 0.7091, 0.8006], ["Hf", 0.3505, 0.0804, 0.8262], ["Hf", 0.5367, 0.6738, 0.8752], ["O", 0.2028, 0.309, 0.6419], ["O", 0.6954, 0.4258, 0.9014], ["O", 0.9515, 0.7722, 0.6925], ["O", 0.3592, 0.7009, 0.6436], ["Hf", 0.0853, 0.8085, 0.8907], ["O", 0.0268, 0.93, 0.9136], ["Ta", 0.3111, 0.3617, 0.6751], ["Ta", 0.3556, 0.7012, 0.6832], ["O", 0.6621, 0.6675, 0.8431], ["O", 0.389, 0.603, 0.9068], ["O", 0.8413, 0.2552, 0.8023], ["Ta", 0.5583, 0.9787, 0.8632], ["O", 0.2917, 0.6062, 0.9605], ["O", 0.968, 0.8994, 0.8367], ["Ta", 0.3586, 0.285, 0.8789], ["O", 0.0036, 0.5486, 0.9651], ["O", 0.7974, 0.2441, 0.9115], ["Ta", 0.0365, 0.1098, 0.834], ["O", 0.9542, 0.3647, 0.712], ["O", 0.9249, 0.02, 0.7969], ["Ta", 0.2608, 0.7497, 0.8325], ["O", 0.4065, 0.4552, 0.8639], ["Hf", 0.6861, 0.9479, 0.7277], ["O", 0.8849, 0.722, 0.8793], ["Ta", 0.3153, 0.466, 0.9345], ["O", 0.6929, 0.8939, 0.9568], ["O", 0.1088, 0.2825, 0.816], ["O", 0.2577, 0.807, 0.9105], ["Hf", 0.0476, 0.6953, 0.6675], ["O", 0.3047, 0.8845, 0.8055], ["O", 0.5371, 0.05, 0.6461], ["O", 0.1809, 0.0363, 0.8001], ["O", 0.8638, 0.0581, 0.9189], ["O", 0.6124, 0.9975, 0.8235], ["Hf", 0.1594, 0.1144, 0.9362], ["O", 0.6475, 0.8879, 0.8788], ["O", 0.962, 0.4739, 0.7635], ["Ta", 0.8221, 0.8209, 0.665], ["O", 0.2101, 0.1445, 0.8522], ["O", 0.171, 0.5791, 0.8129], ["O", 0.1645, 0.844, 0.6426], ["O", 0.6896, 0.7756, 0.7447], ["Ta", 0.1384, 0.6315, 0.9374], ["Hf", 0.0435, 0.3971, 0.7942], ["Ta", 0.7084, 0.0749, 0.9358], ["O", 0.6861, 0.6401, 0.6913], ["O", 0.3042, 0.1058, 0.9616], ["O", 0.8145, 0.1935, 0.9647], ["O", 0.8236, 0.6514, 0.6447], ["O", 0.5146, 0.1675, 0.8011], ["O", 0.0032, 0.5309, 0.6444], ["O", 0.2948, 0.0865, 0.907], ["Hf", 0.369, 0.9869, 0.933], ["O", 0.1926, 0.2978, 0.9611], ["Hf", 0.8276, 0.8535, 0.9314], ["O", 0.1599, 0.2449, 0.7001], ["Hf", 0.6356, 0.4606, 0.6716], ["O", 0.4173, 0.7533, 0.8527], ["O", 0.6931, 0.0955, 0.6986], ["Ta", 0.8249, 0.4071, 0.7357], ["O", 0.5417, 0.0205, 0.9079], ["O", 0.1079, 0.7434, 0.8513], ["O", 0.8017, 0.6876, 0.9573], ["O", 0.9919, 0.9938, 0.9622], ["Hf", 0.9855, 0.2696, 0.8987], ["Ta", 0.9964, 0.9018, 0.7904], ["O", 0.7943, 0.4894, 0.8442], ["O", 0.6759, 0.8145, 0.6437], ["Ta", 0.8338, 0.682, 0.841], ["O", 0.7275, 0.3624, 0.6932], ["O", 0.7908, 0.562, 0.7368], ["O", 0.1952, 0.7011, 0.6941], ["O", 0.6509, 0.3816, 0.9625], ["O", 0.6704, 0.1812, 0.8613], ["O", 0.3723, 0.9587, 0.857], ["O", 0.9755, 0.8653, 0.7498], ["O", 0.9503, 0.1424, 0.8639], ["O", 0.4465, 0.321, 0.6882], ["O", 0.9625, 0.3988, 0.8721], ["Ta", 0.6564, 0.1266, 0.7918], ["Ta", 0.6915, 0.1916, 0.6666], ["O", 0.3321, 0.525, 0.6927], ["O", 0.5302, 0.0249, 0.9611], ["O", 0.4868, 0.4759, 0.6454], ["O", 0.4826, 0.5235, 0.9604], ["O", 0.0049, 0.6298, 0.912], ["Hf", 0.64, 0.5046, 0.9344], ["O", 0.4316, 0.3792, 0.9176], ["O", 0.8891, 0.1037, 0.7384], ["O", 0.5066, 0.8258, 0.7039]]}, "definitions": "The barrier for holes is the channel's valence edge less the insulator's, and that for electrons is the insulator's conduction edge less the channel's. By our own rule, the glass's valence edge passes over one filled level for every 20 anions, which in oxides usually puts it 0.2 to 0.7 eV under the highest, and with nitrogen can put it further. Its conduction edge passes over up to as many empty levels that are spread over fewer than ten atoms.", "run_times": ["r²SCAN and HSE06 on the channel's crystal (4 atoms): 11 s on 16 vCPUs (Intel Xeon).", "melt, quench and vibrations of the glass with PET-MAD, 6 runs (99 atoms): 2,014 to 2,420 s each on 4 vCPUs (AMD EPYC).", "r²SCAN relaxation of the glass in the DFT code, 6 runs (99 atoms): 110 to 450 s each on 16 vCPUs (AMD EPYC, Intel Xeon).", "levels of the glass in the DFT code, once with HSE06 and twice with dielectric-dependent PBE0, 6 runs (99 atoms): 310 to 580 s each on 16 vCPUs (AMD EPYC, Intel Xeon).", "melt and quench of the insulator on the channel with PET-MAD, 10 runs (276 atoms): 1,112 to 1,823 s each on 16 vCPUs (AMD EPYC, Intel Xeon).", "r²SCAN relaxation of the stack in the DFT code, 10 runs (366 atoms): 374 to 1,353 s each on 16 vCPUs (AMD EPYC, Intel Xeon)."]}